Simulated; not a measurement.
{"capacitor": "A film of wurtzite Al₀.₆₇Sc₀.₃₃N (0001), 8 cation planes thick, at the polar bulk's lattice, between N-ended HfN(111) electrodes", "model": "It's a periodic stack at 0 K, which starts as one domain with abrupt, coherent interfaces, though the search may move their outermost anions. One slab of the electrode joins the film's top to the next image's bottom, which shorts the capacitor. The cell's area is 27.6 Å², each plane has 3 of the film's cations, and the electrodes are strained onto it. The alloy is one ordered arrangement, with the same composition in every layer, and its rarer cations in zigzag chains of neighbours across the film, so its gap can differ from a random alloy's. Unless a change is named, the film starts stoichiometric, in whole bilayers. Polarisation is counted from the flat, layered form's, so it points to the metal-polar face.", "method": "Plane-wave PAW DFT in VASP 6.6.1 at 520 eV, with 6 irreducible k-points, Gaussian smearing of 0.15 eV and no spin. For each face the learned potential PET-MAD proposed structures, from a basin-hopping search of the registry and the outermost atoms' places, at one orientation of the electrode. The whole stack's atoms and its third cell vector were then relaxed in r²SCAN+rVV10, with PET-MAD proposing the steps. Every other method is a single point on that structure. A barrier is the distance from the Fermi level to the film's band edge, extrapolated to its outermost cations along the straight line of the electrostatic potential at its middle's atoms, whose slope is the field. In a polar (001) fluorite that line is fitted with a tail from each face, which falls to 31% a plane, so its field is the one that the middle would have without the faces' distortions. r²SCAN+rVV10's edges are those of a crystal that repeats the film's middle, on a Γ-centred mesh and without spin–orbit coupling. Each other method's edges are those, moved by its difference from r²SCAN+rVV10 in the bulk. r²SCAN+rVV10, PBEsol, LDA and RPBE, whose gaps are too small, are each self-consistent in the whole stack, as is TASK, whose gap is wider. The values with HSE06's edges keep r²SCAN+rVV10's potential and Fermi level in the stack. The polarisation is the Berry phase of the crystal that repeats the middle, and the displacement field adds the electrons' response to the film's field, by PBEsol's optical permittivity. A layer's offset is null where it lacks a fifth or more of the bulk's anions. A contact is a pair within 1.2 times the sum of its covalent radii, and isn't a bond where anions lie between two metals.", "known_errors": "These ideal interfaces miss our marks against measured ones, which are rough, oxidised and full of defects. Our 52 barriers with HSE06's edges are a mean of 0.6 eV (28%) off, counting three that we couldn't calculate as wholly wrong, and their changes between electrodes 0.47 eV (94%), with 71% of signs right. In GaN the Fermi level always came out too near the valence band, by up to 1.2 eV. In our own tests, HSE06 in the whole stack differed from its edges alone by a mean of 0.15 eV, and by up to 0.7 (25%). An electrode twice as thick moved two stacks' barriers by up to 0.07 eV (3%), and Quantum ESPRESSO matched VASP's PBEsol barriers to a mean of 0.01 eV (under 1%). The barriers' changes on switching also miss our mark. Eight are a mean of 0.7 eV (130%) from measured ones, which is worse than guessing no change. SrRuO₃'s screening length on BaTiO₃ is 2.1 and 3.4 times two measured ones. An electrode twice as thick moved two stacks' changes by 0.05 eV (14 and 10%). Faces of nearly the same energy can have very different barriers, and the search can miss a lower one. Between HfO₂, Hf₀.₅Zr₀.₅O₂ and ZrO₂ on one electrode, beyond the usual shift between those films, 30% of the barriers differed by over 0.25 eV (14% of their mean), and the worst by 2.5 eV, which can reverse the change on switching. So such a difference may come from the face that was found, and not from the film or electrode.", "numerical_checks": "The relaxation took 9 DFT points, and left a largest force of 0.027 eV/Å. A single point with spin ended with no moment over 0.05 µB. A finer k-mesh moves PBEsol's barriers by up to 0.019 eV (0.7% of its gap), and the voltage across the film from -0.722 to -0.718 V (by 1%).", "the_film's_bulk": {"lattice": "stress-free", "atoms_in_its_cell": 12, "that_cell's_r²SCAN+rVV10_edges_A": [5.636, 5.657, 4.96], "angles_deg": [90.0, 90.0, 119.9], "gaps_eV": {"r²SCAN+rVV10": 3.28, "PBEsol": 2.8, "LDA": 2.75, "RPBE": 2.94, "TASK": 3.93, "HSE06": 4.2}, "the_polar_phase's_r²SCAN+rVV10_polarisation_across_the_film_uC_per_cm2": 106.3, "its_PBEsol_optical_permittivity": 5.7}, "the_electrodes": {"crystal": "rock-salt HfN", "face": "N-ended HfN(111)", "r²SCAN+rVV10_bulk_a_b_c_A": [4.513, 4.513, 4.513], "principal_strains_to_fit_the_film_percent": [2.5, 2.0], "atomic_planes": 11, "atoms_in_its_first_plane": {"N": 3}}, "on_switching": {"about": "The downward state is the upward one inverted. Each polarity has its own lowest interfaces, so these include any change in their bonding or registry, which a real electrode may not follow. The effective screening length is ε₀ times the barrier's change over the displacement field's, and is negative where that bonding outweighs the imperfect screening.", "either_electrode": {"electron_barrier_with_the_polarisation_pointing_away_less_towards_it_eV": {"r²SCAN+rVV10": 0.83, "PBEsol": 0.72, "LDA": 0.71, "RPBE": 0.75, "TASK": 0.93, "the_methods_agree_in_sign": "yes", "PBEsol_on_a_finer_k-mesh": 0.72}, "r²SCAN+rVV10_effective_screening_length_A": 0.037}}, "polarised_upwards": {"outcome": "It stays polar, with 95% of the bulk's polarisation across its middle.", "between_the_outermost_cation_planes_A": 17.24, "barriers_at_the_bottom_and_top_eV": {"HSE06's edges on r²SCAN+rVV10's line-up": {"for_electrons": [2.25, 1.42], "for_holes": [1.79, 2.62]}, "r²SCAN+rVV10": {"for_electrons": [1.91, 1.08], "for_holes": [1.22, 2.05]}, "PBEsol": {"for_electrons": [1.62, 0.9], "for_holes": [1.01, 1.74]}, "LDA": {"for_electrons": [1.59, 0.88], "for_holes": [1.0, 1.71]}, "RPBE": {"for_electrons": [1.72, 0.97], "for_holes": [1.06, 1.82]}, "TASK": {"for_electrons": [2.31, 1.39], "for_holes": [1.46, 2.38]}, "PBEsol_on_a_finer_k-mesh": {"for_electrons": [1.64, 0.92], "for_holes": [1.0, 1.72]}}, "upward_field_in_the_film_MV_per_cm": {"r²SCAN+rVV10": -4.8, "PBEsol": -4.2, "LDA": -4.1, "RPBE": -4.4, "TASK": -5.4}, "r²SCAN+rVV10_in_the_middle": {"upward_polarisation_of_its_structure_at_no_field_uC_per_cm2": 101.4, "upward_displacement_field_uC_per_cm2": 99.0, "strain_across_the_film_percent": -0.5}, "r²SCAN+rVV10_cation_planes_from_the_bottom": {"height_A": [0.0, 2.44, 4.93, 7.39, 9.86, 12.33, 14.79, 17.24], "cations'_offset_above_their_layer's_anions_A": [0.46, 0.48, 0.48, 0.48, 0.48, 0.48, 0.46, 0.47], "that_offset_in_the_bulk_A": [0.5, 0.5, 0.5, 0.5, 0.5, 0.5, 0.5, 0.5], "states_at_the_Fermi_level_per_eV_and_cation": [2.3e-05, 2.3e-06, 5.4e-07, 6.9e-07, 3.7e-06, 2.3e-05, 0.00019, 0.00085], "cations'_mean_Bader_charge_e": [2.23, 2.23, 2.23, 2.23, 2.23, 2.23, 2.23, 2.24]}, "r²SCAN+rVV10_interfaces": {"bottom": {"outermost_cations_to_the_electrode's_first_plane_A": 3.28, "that_plane's_buckling_A": 0.33, "outermost_non-metals'_heights_beyond_those_cations_A": {"N": [0.04, 0.68, 0.68]}, "contacts_from_the_film_to_the_electrode": [{"pair": "N–Hf", "per_nm2": 7.2, "shortest_and_mean_A": [2.06, 2.06]}, {"pair": "Al–Hf", "per_nm2": 14.5, "shortest_and_mean_A": [3.29, 3.32]}, {"pair": "Sc–Hf", "per_nm2": 7.2, "shortest_and_mean_A": [3.32, 3.32]}], "Bader_charge_of_the_electrode's_nearer_half_e_per_nm2": 3.28, "outermost_non-metals'_mean_Bader_charges_e": {"N": -2.1}, "search": "Of 192 structures relaxed on PET-MAD, no other was distinct and low enough to try in DFT."}, "top": {"outermost_cations_to_the_electrode's_first_plane_A": 1.99, "that_plane's_buckling_A": 0.03, "outermost_non-metals'_heights_beyond_those_cations_A": {"N": [-0.48, -0.48, -0.45]}, "contacts_from_the_film_to_the_electrode": [{"pair": "Al–N", "per_nm2": 7.2, "shortest_and_mean_A": [1.91, 1.92]}, {"pair": "Sc–N", "per_nm2": 3.6, "shortest_and_mean_A": [2.13, 2.13]}, {"pair": "Al–Hf", "per_nm2": 21.7, "shortest_and_mean_A": [3.37, 3.42]}, {"pair": "Sc–Hf", "per_nm2": 10.9, "shortest_and_mean_A": [3.54, 3.58]}], "Bader_charge_of_the_electrode's_nearer_half_e_per_nm2": -4.84, "outermost_non-metals'_mean_Bader_charges_e": {"N": -2.22}, "search": "Of 192 structures relaxed on PET-MAD, no other was distinct and low enough to try in DFT."}}, "r²SCAN+rVV10_structure": {"formula": "N42Sc8Al16Hf15", "cell_A": [[5.636, 0.0, 0.0], [-2.818, 4.905, 0.0], [-2.699, 1.657, 34.958]], "atoms_x_y_z_A": "N -1.09 4.89 -8.33; N 1.72 3.24 -8.27; N 4.55 1.64 -8.26; Hf 2.62 4.88 -6.90; Hf 2.71 1.67 -6.83; Hf -0.11 3.19 -6.78; N 0.71 4.89 -5.95; N 3.65 3.36 -5.93; N 0.84 1.50 -5.92; Hf 1.68 0.01 -4.22; N -0.17 3.33 -3.39; N 2.65 1.57 -3.37; N 5.62 0.00 -3.06; Hf 1.72 3.24 -2.74; Hf 4.54 1.67 -2.74; N 4.52 1.80 -0.68; N 1.70 3.12 -0.68; Sc 5.56 0.01 -0.05; N 1.94 0.01 -0.04; Al -0.07 3.25 0.03; Al 2.75 1.67 0.03; N 0.09 3.07 1.89; N 2.91 1.85 1.89; N 5.43 0.01 2.11; Sc 1.93 0.01 2.28; Al 4.66 1.69 2.52; Al 1.84 3.23 2.52; N 4.59 1.79 4.39; N 1.77 3.13 4.39; N 2.01 0.01 4.56; Sc 5.56 0.01 4.85; Al -0.01 3.24 4.97; Al 2.81 1.68 4.97; N 0.07 3.13 6.85; N 2.89 1.79 6.85; N 5.47 0.01 7.05; Sc 1.92 0.01 7.32; Al 4.66 1.69 7.43; Al 1.85 3.24 7.43; N 4.59 1.79 9.32; N 1.77 3.14 9.32; N 2.00 0.01 9.52; Sc 5.55 0.01 9.80; Al -0.01 3.24 9.89; Al 2.81 1.69 9.89; N 0.07 3.14 11.77; N 2.88 1.79 11.78; N 5.47 0.01 12.01; Sc 1.94 0.01 12.27; Al -0.98 1.71 12.36; Al 1.84 3.22 12.36; N 4.57 1.82 14.25; N 1.75 3.11 14.25; N 2.01 0.01 14.49; Sc 5.53 0.01 14.66; Al -0.01 3.22 14.86; Al 2.81 1.70 14.86; N 2.88 1.81 16.75; N 0.06 3.12 16.76; N 5.43 0.01 16.79; Sc 1.86 0.01 17.11; Al 4.66 1.65 17.30; Al 1.85 3.28 17.30; N 4.65 1.66 19.22; N 1.84 3.26 19.22; N 1.86 0.01 19.24; Hf 5.60 0.01 20.09; Hf -0.04 3.28 20.17; Hf 2.78 1.64 20.20; N 0.93 4.90 21.54; N 0.90 1.64 21.54; N 3.72 3.29 21.55; Hf 1.85 3.33 22.88; Hf -1.01 4.90 22.88; Hf 4.70 1.60 22.89; N 2.78 1.65 24.12; N 2.78 4.90 24.13; N -0.03 3.28 24.13; Hf 0.86 1.61 25.36; Hf 3.72 3.32 25.36; Hf 0.95 4.90 25.36"}}, "notes_on_the_results": {"doubts": ["In this stack, the bottom electrode's plane 2, counted from the film, rearranged, with atoms 0.7 Å (rms) from its crystal's sites."]}, "run_times": ["r²SCAN+rVV10 relaxation of the film's bulk crystal in VASP (12 atoms): 1,844 s on 32 vCPUs (AMD EPYC).", "r²SCAN+rVV10, PBEsol, LDA, RPBE, TASK band edges of the film's bulk crystal in VASP (12 atoms): 82 s on 32 vCPUs (Intel Xeon).", "HSE06 band edges of the film's bulk crystal in VASP (12 atoms): 927 s on 32 vCPUs (AMD EPYC).", "r²SCAN+rVV10 Berry phases and PBEsol optical permittivity of the film's bulk crystal in VASP (12 atoms): 672 s on 32 vCPUs (AMD EPYC).", "r²SCAN+rVV10 relaxation of an electrode's bulk crystal in VASP (8 atoms): 1,082 s on 16 vCPUs (AMD EPYC).", "search for an interface's structure with the learned potential PET-MAD, 2 runs (57 atoms): 205 to 273 s each on 32 vCPUs (Intel Xeon).", "first relaxation of a capacitor with the learned potential PET-MAD (81 atoms): 15 s on 8 vCPUs (AMD EPYC).", "r²SCAN+rVV10 relaxation of a capacitor in VASP, with steps from PET-MAD (81 atoms): 4,583 s on 32 vCPUs (AMD EPYC).", "r²SCAN+rVV10 single point of a capacitor in VASP, with Bader charges by critic2 (81 atoms): 758 s on 32 vCPUs (Intel Xeon).", "PBEsol, LDA, RPBE single points of a capacitor in VASP (81 atoms): 530 s on 32 vCPUs (AMD EPYC).", "PBEsol single point of a capacitor in VASP (81 atoms): 603 s on 32 vCPUs (AMD EPYC).", "r²SCAN+rVV10 single point of a capacitor with spin in VASP (81 atoms): 1,433 s on 32 vCPUs (AMD EPYC).", "TASK single point of a capacitor in VASP (81 atoms): 896 s on 32 vCPUs (AMD EPYC).", "r²SCAN+rVV10 band edges and Berry phase of a crystal that repeats the film's middle in VASP (12 atoms): 78 s on 32 vCPUs (Intel Xeon)."]}